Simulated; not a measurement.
{"formula": "Ti3In3Al2", "space_group": "P-62m", "property": "magnetic ground state among collinear orders", "method": {"name": "r²SCAN", "program": "dft", "known_error": "On metals with no moment on V to Ni or in an f shell in our tests, it told rightly whether a magnet has a net moment or is an antiferromagnet in 4 of 7, gave moments to 7 of 18 that have no magnetic order, and made weak magnets' moments several times too large. Its competing phases and elements may have used any of our builds. Put on one zero, their energies agreed within 0.13 meV per atom in nine of ten, but about one magnetic run in fifty ended in another state."}, "notes": ["The moments are spins alone, and a site's is that within a sphere whose radius is about 0.4 of its atom's shortest bond.", "r²SCAN can give a metal moments that are too large, or that the real one lacks, and can choose the wrong order."], "caution": "Some of these results are doubtful; see the notes after them.", "values": {"magnetic_order": "antiferromagnetic", "kind_of_order_is_decided_in_this_method": true, "net_moment_μB_per_formula_unit": 0.0, "site_moments_μB": {"Ti": [0.73, -0.73, 0.58, -0.58]}, "list_of_orders": [{"order": "the ground state's order (spins opposed in all of the Ti–Ti pairs at 3.09 Å and none at 5.15 Å)", "energy_meV_per_magnetic_atom": -13.6}, {"order": "spins opposed in all of the Ti–Ti pairs at 3.09 Å and 2/3 at 5.15 Å", "energy_meV_per_magnetic_atom": -8.2}, {"order": "parallel spins (0.1 μB on Ti)", "energy_meV_per_magnetic_atom": -2.0}, {"order": "no moments", "energy_meV_per_magnetic_atom": 0}]}, "structure": {"cell": {"a": 7.442, "c": 3.096}, "sites": [["Ti", "3f", 0.4015, 0, 0], ["In", "3g", 0.7577, 0, 0.5], ["Al", "2d", "1/3", "2/3", 0.5]], "relaxed_in": "r²SCAN", "starting_structure": "a calculated one from the Alexandria database"}, "ground_state": {"method": "r²SCAN", "program": "dft", "energy_above_hull_meV_per_atom": 79}, "notes_on_the_results": {"notes": ["By their coarse meshes of k-points, the list's energies can be several meV off.", "Spins are opposed in all of the Ti–Ti pairs at 3.10 Å and in 2/3 at 3.93 Å.", "This is the lowest state found from eight collinear starts. The list's distances and energies, per Ti, are from rougher runs with fewer k-points, on the structure relaxed from parallel spins. With the two compared states relaxed and with the full k-points, this state lies 10.7 meV per Ti below the state without moments."]}}